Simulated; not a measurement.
{"material": "amorphous Si₆₀B₄₀ oxynitride with 59% N", "family": "silicate glasses and oxynitrides", "design": {"base": "Si", "second": "B", "second_percent": 40, "third": null, "third_percent": 0, "fourth": null, "fourth_percent": 0, "nitrogen": 59}, "nominal_atomic_percent": {"B": 16.74, "N": 34.31, "O": 23.84, "Si": 25.11}, "method": "One cell of this glass, which learned potentials quenched from the melt and DFT then relaxed. One cell's values scatter about the glass's. Springs kept the hot anions from pairing. So fast a quench leaves more disorder than a real glass has, and the composition may really crystallise or unmix. VASP then calculated the cells in r²SCAN+rVV10 at one k-point, without spin. A cell counts as relaxed if no force is over 0.15 eV/Å. A learned potential proposes how the ions follow a strain or a field, and directions in which it slides are pinned. That can leave one cell's modulus a fifth too high. The moduli are Voigt's averages, an upper bound. Neighbours are counted within 1.32 times the cation's usual distance to its three nearest anions, and their means are over the cations. The mean bond length averages each kind of bond's median. The formation energy is from the elements' crystals and molecules, whose runs had their own cutoff and k-meshes, with no correction. The electrons' responses are plain r²SCAN's. The spectrum is of independent electrons on a finer mesh, with the empty bands raised by HSE06's shift. Tauc's line is fitted where α is 30,000 to 200,000 per cm, and no gap is given where it ends well below the cells' lowest transitions. The index is at 633 nm, from ε∞ in a finite field, with that spectrum's dispersion.", "check_against_measurements": {"summary": "Against measurements on dense films and bulk glasses of oxides and oxynitrides, this method's mean error, and its root-mean-square error in a change, were: density 1% low and 5% (45 cases); Young's modulus 18% low and 21% (29 cases); index 1% high and 3% (34 cases); dielectric constant κ 3% low and 37% (76 cases); Tauc gap 13% low and 23% (31 cases, and 1 with no value). Over amorphous materials of all sorts, they were 1% high and 2% for 50 bond lengths, and 1% high and 13% for 53 coordination numbers. No formation energy or thermal conductivity was compared.", "properties": {"density": {"bar": "met", "least_change_taken_as_resolved": "12%"}, "Young's modulus": {"bar": "missed, with an error in a change of 21% (23% among films), against a bar of 11% and 64% for predicting no change", "least_change_taken_as_resolved": "26%"}, "refractive index": {"bar": "missed, with an error in a change of 4.1% among films, against a bar of 3.5% and 19% for predicting no change", "least_change_taken_as_resolved": "7%"}, "dielectric constant κ": {"bar": "missed, with an error in a change of 37% (45% among films), against a bar of 15% and 90% for predicting no change", "least_change_taken_as_resolved": "57%"}, "Tauc gap": {"bar": "missed, with an error in a change of 23%, against a bar of 9% and 39% for predicting no change", "least_change_taken_as_resolved": "26%"}, "mean bond length": {"bar": "missed, with an error in a change of 2.7% among films, against a bar of 2% and 22% for predicting no change", "least_change_taken_as_resolved": "4%"}, "mean coordination number": {"bar": "missed, with an error in a change of 13% (15% among films), against a bar of 10% and 69% for predicting no change", "least_change_taken_as_resolved": "17%"}}}, "caution": "Some of these results are doubtful; see the notes after them.", "atoms_in_the_cell": {"B": 17, "N": 35, "O": 25, "Si": 26}, "density_g_per_cm3": 2.425, "youngs_modulus_gpa": 137.501, "mean_coordination": 3.558, "mean_bond_length_angstrom": 1.608, "formation_energy_ev_per_atom": -1.662, "static_dielectric_constant": 5.646, "refractive_index": 1.75, "tauc_gap_ev": 4.451, "bulk_modulus_gpa": 90.817, "shear_modulus_gpa": 55.104, "electronic_dielectric_constant": 2.992, "hse06_gap_between_levels_at_gamma_ev": 3.091, "failures": [], "structure_from_the_learned_potential": {"cubic_cell_side_angstrom": 10.733, "positions_angstrom": {"B": [[8.587, 0.552, 1.042], [1.765, 8.528, 2.736], [5.864, 7.367, 4.91], [4.616, 3.511, 0.72], [6.06, 4.871, 5.669], [0.078, 0.622, 7.6], [8.446, 10.348, 3.235], [10.517, 2.973, 8.682], [3.299, 10.319, 2.598], [8.185, 10.282, 9.53], [0.725, 6.204, 9.075], [2.429, 3.204, 1.761], [7.446, 7.337, 3.139], [0.258, 10.456, 3.622], [6.164, 4.5, 0.56], [0.648, 4.762, 7.36], [0.892, 2.0, 3.592]], "N": [[7.517, 5.048, 5.917], [1.254, 0.709, 4.129], [10.305, 2.501, 3.891], [0.651, 9.457, 2.594], [6.877, 9.997, 9.015], [10.5, 1.53, 8.649], [0.204, 7.333, 8.306], [9.622, 10.688, 4.022], [4.713, 0.963, 9.846], [0.801, 10.122, 7.923], [8.109, 2.233, 5.543], [0.141, 3.299, 10.073], [8.037, 3.943, 3.254], [1.62, 7.229, 2.032], [0.256, 6.109, 10.474], [5.264, 8.673, 5.099], [3.541, 2.637, 1.051], [2.771, 10.633, 1.268], [7.083, 10.264, 3.661], [5.611, 3.452, 5.759], [3.984, 3.294, 8.112], [8.462, 10.094, 1.804], [5.28, 6.014, 5.212], [9.866, 4.353, 1.661], [9.073, 9.377, 8.8], [3.042, 9.01, 3.211], [2.938, 10.028, 5.795], [6.539, 7.872, 2.245], [3.132, 4.704, 6.266], [0.652, 8.946, 10.597], [4.607, 8.771, 9.696], [1.557, 5.159, 8.434], [5.61, 3.49, 10.383], [7.263, 7.385, 4.605], [1.877, 4.515, 1.326]], "O": [[2.596, 7.104, 10.248], [0.232, 0.765, 0.742], [7.591, 9.716, 6.358], [8.742, 1.808, 1.646], [9.478, 7.146, 5.877], [5.886, 10.226, 0.913], [10.446, 0.996, 6.342], [5.812, 0.68, 5.783], [7.405, 7.411, 7.399], [0.547, 5.555, 6.254], [3.179, 2.026, 5.606], [1.814, 2.607, 2.797], [10.475, 3.755, 7.551], [5.068, 4.613, 1.459], [2.994, 7.305, 5.185], [7.384, 5.033, 0.762], [3.088, 5.312, 3.613], [3.867, 0.503, 3.489], [2.75, 8.247, 7.818], [4.13, 6.161, 8.514], [8.593, 6.6, 2.715], [6.423, 2.12, 7.959], [0.908, 8.381, 5.94], [2.123, 1.347, 9.901], [8.461, 0.546, 10.416]], "Si": [[3.605, 8.768, 4.828], [1.08, 10.136, 1.052], [2.846, 0.668, 4.792], [3.641, 7.674, 9.087], [0.312, 4.568, 0.452], [3.383, 1.125, 0.175], [8.402, 5.188, 2.028], [6.801, 9.473, 2.028], [3.963, 3.224, 6.365], [1.901, 9.277, 6.928], [5.223, 2.44, 9.065], [5.477, 10.087, 10.02], [3.224, 4.918, 8.023], [9.578, 1.358, 5.051], [10.705, 8.969, 8.963], [6.537, 2.022, 6.338], [2.302, 5.746, 2.328], [9.329, 2.982, 2.55], [1.233, 7.398, 0.309], [7.952, 3.795, 4.886], [0.165, 7.116, 6.584], [6.454, 9.981, 5.197], [3.585, 5.827, 5.117], [7.645, 8.994, 7.834], [7.957, 6.755, 5.984], [0.573, 1.64, 10.144]]}}, "structure_relaxed_by_dft": {"cubic_cell_side_angstrom": 10.73, "positions_angstrom": {"B": [[8.588, 0.56, 1.038], [1.771, 8.509, 2.749], [5.862, 7.37, 4.929], [4.586, 3.516, 0.685], [6.071, 4.869, 5.686], [0.077, 0.612, 7.603], [8.448, 10.346, 3.238], [10.521, 2.968, 8.674], [3.305, 10.315, 2.599], [8.173, 10.288, 9.529], [0.739, 6.213, 9.073], [2.428, 3.205, 1.763], [7.439, 7.332, 3.146], [0.265, 10.43, 3.637], [6.141, 4.51, 0.537], [0.658, 4.761, 7.334], [0.882, 2.001, 3.608]], "N": [[7.537, 5.043, 5.928], [1.263, 0.704, 4.103], [10.291, 2.496, 3.916], [0.647, 9.427, 2.604], [6.864, 9.966, 9.03], [10.49, 1.521, 8.648], [0.21, 7.339, 8.298], [9.619, 10.667, 4.031], [4.703, 0.945, 9.839], [0.813, 10.118, 7.93], [8.102, 2.219, 5.546], [0.146, 3.298, 10.074], [8.026, 3.939, 3.26], [1.682, 7.231, 2.006], [0.244, 6.108, 10.468], [5.261, 8.677, 5.12], [3.533, 2.63, 1.043], [2.76, 10.625, 1.273], [7.083, 10.264, 3.661], [5.613, 3.452, 5.773], [3.992, 3.285, 8.108], [8.454, 10.103, 1.798], [5.286, 6.016, 5.248], [9.868, 4.351, 1.67], [9.075, 9.396, 8.789], [3.035, 9.024, 3.227], [2.951, 10.048, 5.801], [6.546, 7.874, 2.246], [3.13, 4.705, 6.267], [0.641, 8.945, 10.599], [4.595, 8.743, 9.738], [1.553, 5.159, 8.42], [5.614, 3.469, 10.376], [7.253, 7.375, 4.607], [1.892, 4.517, 1.314]], "O": [[2.553, 7.091, 10.19], [0.228, 0.768, 0.756], [7.585, 9.739, 6.362], [8.743, 1.811, 1.652], [9.472, 7.19, 5.887], [5.876, 10.231, 0.917], [10.464, 0.983, 6.335], [5.792, 0.685, 5.775], [7.396, 7.419, 7.4], [0.545, 5.574, 6.239], [3.17, 2.043, 5.581], [1.779, 2.629, 2.789], [10.481, 3.751, 7.538], [5.0, 4.666, 1.393], [2.997, 7.302, 5.183], [7.362, 5.022, 0.781], [3.136, 5.312, 3.605], [3.889, 0.51, 3.48], [2.78, 8.248, 7.798], [4.137, 6.143, 8.523], [8.594, 6.596, 2.718], [6.422, 2.093, 7.961], [0.924, 8.398, 5.926], [2.114, 1.336, 9.894], [8.443, 0.566, 10.407]], "Si": [[3.603, 8.772, 4.832], [1.062, 10.122, 1.065], [2.854, 0.674, 4.774], [3.644, 7.66, 9.077], [0.317, 4.574, 0.459], [3.372, 1.11, 0.177], [8.398, 5.179, 2.036], [6.799, 9.468, 2.026], [3.96, 3.223, 6.357], [1.918, 9.291, 6.926], [5.218, 2.42, 9.06], [5.464, 10.067, 10.028], [3.217, 4.904, 8.027], [9.568, 1.341, 5.062], [10.705, 8.967, 8.96], [6.532, 2.019, 6.334], [2.379, 5.748, 2.293], [9.324, 2.981, 2.564], [1.22, 7.393, 0.311], [7.975, 3.792, 4.899], [0.171, 7.138, 6.576], [6.44, 9.984, 5.196], [3.598, 5.826, 5.118], [7.647, 8.999, 7.834], [7.961, 6.75, 5.987], [0.56, 1.636, 10.145]]}}, "notes_on_the_results": {"known_limit": "Over the 6 cells of amorphous Si₆₀B₄₀ oxynitride with 59% N, 8 of the 102 B atoms have only two neighbours. The learned potential's fast quench often leaves such atoms, so boron's coordination here, and the properties that depend on it, needn't be a real glass's."}, "run_times": ["melt and quench on the learned potential PET-MAD-S 1.6 (with VASP's single points, to correct its pressure), 6 runs (100 to 103 atoms): 3,240 to 15,683 s each on 4 vCPUs (AMD EPYC, Intel Xeon).", "r²SCAN+rVV10 relaxation in VASP, 6 runs (100 to 103 atoms): 229 to 402 s each on 16 vCPUs (AMD EPYC, Intel Xeon).", "r²SCAN response to a field in VASP, 4 runs (100 to 103 atoms): 749 to 1,369 s each on 16 vCPUs (AMD EPYC, Intel Xeon).", "r²SCAN+rVV10 force constants in VASP, 4 runs (100 to 103 atoms): 402 to 756 s each on 16 vCPUs (AMD EPYC, Intel Xeon).", "r²SCAN+rVV10 elastic constants in VASP, 6 runs (100 to 103 atoms): 501 to 923 s each on 16 vCPUs (AMD EPYC, Intel Xeon).", "HSE06 levels in VASP, 4 runs (100 to 103 atoms): 132 to 153 s each on 16 vCPUs (AMD EPYC, Intel Xeon).", "r²SCAN optical spectrum in VASP, 4 runs (100 to 103 atoms): 453 to 713 s each on 16 vCPUs (AMD EPYC).", "r²SCAN response to a field in VASP (again, by damped steps, as the Born charges had missed their sum rule) (103 atoms): 2,344 s on 16 vCPUs (AMD EPYC)."]}